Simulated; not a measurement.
{"formula": "RuIr3Ga4", "space_group": "Pmmm", "property": "orbital make-up of the electronic states", "method": {"name": "r²SCAN, with Löwdin's projections of the states", "program": "our DFT code", "known_error": "In our tests on 61 crystals, our DFT code and VASP agreed within 0.05 eV on a centre and 1 point on a share nine times in ten, but another choice of orbitals often changes a share by 10 to 60% of itself, and typically moves a centre by 0.1 eV, or by 0.3 for an early metal's d and 0.7 for a metal's p."}, "notes": ["Our DFT code projects the states on free atoms' orbitals, made orthogonal by Löwdin's method, and our own script averages over energy, so counts and shares are approximate.", "A shell's centre is the mean energy of the middle 80% of its filled states, over all its element's atoms, and its marks are the means around their 10% and 90% points. Its count includes its share of the bonds, so a formally empty shell has one too.", "Energies are from the Fermi level, and states are counted down to −12 eV, or −17 for Ga 4s and Ga 4p. A shell may have gaps between its marks, so its centre is a mean and needn't be a level. Weight in a distant band can pull a mark far out, and the centre too.", "Densities of states are of both spins, and are converged to about 5%, except beside narrow peaks and in dips. Those at the Fermi level are averaged over about 0.1 eV, so beside a steep edge they take in its tail.", "The rest of the states lies in shells that aren't named, such as most elements' outer s, or in no orbital, as between the atoms. Most metals' empty p shells aren't projected on, so their neighbours' counts and shares take in part of that weight.", "These states are calculated without spin–orbit coupling, which would split Ir 5d."], "structure": {"cell": {"a": 3.019, "b": 4.257, "c": 8.53}, "sites": [["Ru", "1a", 0, 0, 0], ["Ir", "1c", 0, 0, 0.5], ["Ir", "2r", 0, 0.5, 0.2536], ["Ga", "1f", 0.5, 0.5, 0], ["Ga", "1h", 0.5, 0.5, 0.5], ["Ga", "2s", 0.5, 0, 0.2442]], "relaxed_in": "r²SCAN", "starting_structure": "a calculated one from the Alexandria database"}, "values": {"filled_shells": {"Ru 4d": {"electrons_per_atom": 7.5, "centre_eV": -2.42, "lower_mark_eV": -5.5, "upper_mark_eV": -0.8}, "Ir 5d": {"electrons_per_atom": 8.1, "centre_eV": -3.36, "lower_mark_eV": -6.3, "upper_mark_eV": -1.4}, "Ga 4s": {"electrons_per_atom": 1.0, "centre_eV": -8.34, "lower_mark_eV": -10.9, "upper_mark_eV": -4.9}, "Ga 4p": {"electrons_per_atom": 2.1, "centre_eV": -5.09, "lower_mark_eV": -9.4, "upper_mark_eV": -1.8}}, "states_at_the_fermi_level_per_eV_per_atom": 0.18, "mean_states_per_eV_per_atom_in_ranges_from_the_fermi_level": {"−1.5 to 0 eV": 0.48, "−0.3 to 0 eV": 0.18, "0 to 0.3 eV": 0.16, "0 to 1.5 eV": 0.39}, "shares_at_the_fermi_level_percent": {"Ir 5d": 43, "Ru 4d": 20, "Ga 4p": 18, "Ga 4s": 9, "the rest": 9}, "states_at_the_fermi_level_per_eV_per_atom_of_its_element": {"Ru 4d": 0.29, "Ir 5d": 0.2, "Ga 4s": 0.032, "Ga 4p": 0.064}}, "ground_state": {"method": "r²SCAN", "program": "our DFT code", "energy_above_hull_meV_per_atom": 6, "magnetic_order": "none"}, "notes_on_the_results": {"notes": ["Within 1.5 eV of the Fermi level the density of states, per eV and atom and averaged over about 0.1 eV, is highest (0.99) at the lower end of that range. Within 1.5 eV of the Fermi level it is lowest (0.15) at +0.30 eV.", "The remaining notes are on the crystal's structure and ground state.", "The crystal lies 6 meV per atom above another structure of this formula, one built by analogy with a form of Sc₄RuIr₃, in space group I4/mmm."]}, "run_times": {"this_property": ["Our DFT code, r²SCAN single point with density of states (8 atoms, 384 k-points, 2,816-point k-mesh for the density of states): 22 s on 16 vCPUs (AMD EPYC)."]}}